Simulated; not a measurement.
{"formula": "Sr2Ir4ZnSb3", "space_group": "P-4m2", "property": "Bader charges", "method": {"name": "r²SCAN, with Bader's analysis of the density", "program": "our DFT code", "known_error": "In our tests on over 100 crystals, our DFT code's and VASP's mean charges of an element differed by 0.01 e in the median, and by about 0.3 e at most, in perchlorates, where our DFT code's match a calculation with all the electrons."}, "notes": ["Sites are numbered by element in the order of the structure's list, and are given only where an element's atoms differ by 0.05 e or more.", "A Bader charge is not an oxidation state: in a salt it's usually smaller, and in an alloy it also counts how the atoms share the space.", "Our own script averages the atoms' charges, and gives any maximum of the density on a bond between two like atoms of a non-metal or metalloid to those atoms.", "Electrons between the atoms, as in an electride, count as an atom's unless the density has a maximum there.", "The values leave out spin–orbit coupling."], "structure": {"cell": {"a": 4.403, "c": 10.893}, "sites": [["Sr", "2g", 0, 0.5, 0.2575], ["Ir", "1a", 0, 0, 0], ["Ir", "1b", 0.5, 0.5, 0], ["Ir", "2g", 0, 0.5, 0.627], ["Zn", "1c", 0.5, 0.5, 0.5], ["Sb", "1d", 0, 0, 0.5], ["Sb", "2g", 0, 0.5, 0.8645]], "relaxed_in": "r²SCAN", "starting_structure": "a calculated one from the Alexandria database"}, "values": {"mean_charges_e": {"Sr": 1.42, "Ir": -1.07, "Zn": 0.4, "Sb": 0.35}, "charges_of_unlike_sites_e": {"Ir1": -0.81, "Ir2": -0.83, "Ir3": -1.31}, "mean_basin_volumes_Å3": {"Sr": 17.8, "Ir": 24.6, "Zn": 13.9, "Sb": 21.0}}, "ground_state": {"method": "r²SCAN", "program": "our DFT code", "energy_above_hull_meV_per_atom": 27, "magnetic_order": "none"}, "run_times": {"this_property": ["Our DFT code, r²SCAN single point with Bader charges (10 atoms, 384 k-points): 47 s on 4 vCPUs (AMD EPYC)."]}}